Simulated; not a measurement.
{"material": "amorphous Si₉₀B₁₀ oxide", "nominal_atomic_percent": {"B": 3.39, "O": 66.1, "Si": 30.51}, "how_its_cells_were_made": "The learned potential PET-MAD-S 1.6 cooled 6 melts of about 100 atoms (starting temperature 4300 to 4500 K) at 120 K/ps, with its pressure corrected to DFT's, to 45% of their starting temperature, and then to 300 K in a few ps. VASP, in r²SCAN+rVV10 without spin, then relaxed each glass's atoms and volume at 0 K. Springs kept the hot anions from pairing. So fast a quench leaves more disorder than a real glass has, and the composition may really crystallise or unmix.", "cell": "Number 4 of 6. One cell's values scatter about the glass's.", "atoms_in_the_cell": {"B": 4, "O": 66, "Si": 30}, "structure": {"method": "A learned potential's quench, last relaxed in r²SCAN+rVV10 by our DFT code.", "cubic_cell_side_angstrom": 11.48, "positions_angstrom": {"B": [[5.44, 0.1, 3.12], [10.59, 6.61, 4.9], [2.15, 9.65, 2.74], [1.49, 8.02, 1.12]], "O": [[2.11, 2.2, 10.1], [1.52, 8.47, 2.41], [7.72, 7.45, 7.11], [2.17, 6.65, 10.02], [2.9, 11.27, 7.4], [7.8, 5.82, 2.32], [10.72, 9.71, 4.0], [4.2, 8.09, 1.67], [6.55, 3.98, 0.85], [4.67, 5.53, 1.68], [11.2, 5.86, 10.07], [1.62, 4.28, 6.37], [0.67, 0.6, 8.44], [3.46, 4.49, 9.47], [8.88, 8.27, 2.71], [8.54, 1.27, 9.3], [0.9, 6.81, 0.84], [3.24, 2.86, 4.71], [5.34, 7.49, 5.99], [0.53, 10.86, 6.08], [11.11, 2.41, 1.85], [6.64, 8.28, 9.96], [4.6, 6.58, 10.82], [10.98, 1.64, 10.44], [9.16, 4.0, 1.15], [0.66, 3.11, 4.23], [10.56, 9.67, 1.32], [8.92, 1.53, 0.5], [2.05, 8.78, 0.13], [7.39, 7.16, 4.51], [3.27, 8.8, 6.83], [3.02, 10.31, 1.92], [6.58, 0.74, 3.5], [9.53, 10.85, 10.66], [10.16, 7.81, 8.41], [1.35, 11.24, 10.82], [7.94, 5.93, 11.12], [0.86, 6.37, 7.7], [8.88, 8.35, 11.28], [7.04, 9.57, 5.69], [0.39, 6.22, 5.06], [1.87, 10.17, 3.97], [4.92, 9.9, 11.37], [2.88, 6.45, 5.91], [4.17, 6.72, 8.22], [6.81, 10.89, 9.76], [5.53, 10.41, 2.39], [0.16, 0.62, 3.68], [6.48, 7.54, 0.9], [9.79, 5.61, 7.66], [4.26, 0.66, 3.48], [8.65, 10.53, 7.66], [9.85, 6.14, 3.86], [8.81, 2.02, 3.07], [2.12, 9.42, 9.08], [1.56, 1.74, 6.3], [9.97, 7.48, 5.77], [2.2, 1.96, 2.48], [8.51, 0.26, 5.15], [4.72, 9.74, 8.76], [1.61, 4.45, 11.35], [6.79, 0.43, 7.24], [11.33, 9.05, 10.39], [4.01, 3.33, 0.19], [4.73, 3.06, 2.6], [8.73, 10.88, 2.69]], "Si": [[4.97, 6.91, 0.9], [6.87, 7.95, 5.81], [3.28, 9.84, 8.04], [0.66, 2.02, 3.03], [0.43, 10.7, 4.47], [3.63, 6.11, 9.61], [7.7, 0.07, 8.59], [4.43, 9.69, 1.42], [3.61, 2.13, 3.31], [8.47, 6.85, 3.35], [1.35, 9.65, 10.46], [1.07, 5.94, 10.97], [1.78, 3.03, 5.4], [9.73, 9.62, 2.71], [10.04, 9.46, 11.27], [3.94, 7.34, 6.74], [7.52, 7.52, 11.12], [5.77, 9.67, 9.99], [7.75, 10.9, 6.32], [4.99, 3.97, 1.31], [9.5, 2.5, 1.67], [9.5, 0.98, 10.59], [8.18, 0.61, 3.6], [7.87, 4.94, 0.96], [9.28, 7.14, 7.2], [10.96, 6.36, 8.56], [2.79, 3.57, 10.64], [1.42, 5.87, 6.26], [0.94, 1.08, 9.96], [1.42, 0.35, 7.04]]}}, "density": {"method": "The volume that VASP's r²SCAN+rVV10 gave after the learned potential's quench.", "known_error": "It was 4% from the measured density (root mean square) in 45 oxide glasses and dense films.", "g_per_cm3": 2.13}, "thermal_conductivity": {"method": "Calculated by the harmonic theory of Allen and Feldman, in r²SCAN+rVV10 without spin, by our plane-wave PAW DFT code. That relaxed the cell's atoms again at its volume, to 0.003 eV/Å, and found its force constants by perturbation theory, at 500 eV and Γ. They were interpolated to 4×4×4 wavevectors, with the long-ranged forces of the Born charges. A mode's diffusivity sums its couplings to the others by the heat flux, and we gave that sum's delta function a Gaussian's standard deviation of 1.6 meV, which is four spacings of the lower half of the modes. The modes have Bose–Einstein statistics, and the structure is frozen at every temperature. Anharmonicity, the long free paths of sound waves, any electrons' heat and a film's interfaces are left out.", "known_error": "It usually reads low, and it failed its check on films. For about 55 bulk oxide glasses at room temperature, it gave a median 0.8 of the measured value, and 0.65 to 1.1 for eight in ten. About a quarter of those were measured as diffusivities, which we multiplied by our own heat capacities. For 19 oxide and nitride films the median was 0.8 too, but that range was 0.5 to 1.6, and it predicted the changes between one laboratory's films no better than assuming none. In–Zn and In–Ga–Zn oxides read 0.45 to 0.75, and no oxide of Hf or Zr could be checked. Other temperatures are nearly unchecked, and the cold values can be much lower still, as Si₃N₄'s was at 100 K.", "at_300_k_w_per_m_k": 0.842, "along_x_y_and_z_at_300_k_w_per_m_k": [0.901, 0.808, 0.816], "by_temperature_w_per_m_k": {"100 K": 0.407, "150 K": 0.573, "200 K": 0.691, "250 K": 0.777, "300 K": 0.842, "400 K": 0.932, "500 K": 0.989, "600 K": 1.03}}, "dielectric_response": {"method": "Perturbation theory in r²SCAN+rVV10 by our DFT code, on a shifted 2×2×2 mesh, with the ions' part from the harmonic modes at Γ. One soft mode can dominate that part in a cell.", "known_error": "These weren't themselves checked against measurements. In 356 oxide cells both constants were a median 2% above those of a method in VASP, whose static constant erred by about 25% against measured oxides. That one was 1.6 to 1.8 times too high for five of nine films with much La or Zr, and only 0.4 to 0.6 of the four highest measured constants, those of Nb₂O₅, SrTa₂O₆, LaLuO₃ and a bismuth borate.", "electronic_dielectric_constant": 2.1, "static_dielectric_constant": 3.57, "mean_born_charges_e": {"B": 2.16, "O": -1.57, "Si": 3.16}}, "run_times": ["r²SCAN+rVV10 relaxation, perturbation theory with a field and Allen–Feldman sums in our DFT code (100 atoms): 419 s on 16 vCPUs (AMD EPYC)."]}